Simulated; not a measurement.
{"formula": "Sr2ZnP2", "space_group": "Ibam", "property": "point defect", "of": {"defect": "interstitial H"}, "method": {"name": "r²SCAN+rVV10 supercell at one k-point, searched from several starting structures in PBEsol, corrected for its size, and set against HSE06's band edges", "program": "VASP 6.6.1, with our DFT code for the band edges and the permittivity, and pydefect 0.10.1 for the correction", "known_error": "Hydrogen's levels were 0.07 eV from measured ones on average in eight semiconductors; formation energies were 0.5 eV off for Schottky and Frenkel pairs, nearly all in halides, and a like calculation of neutral oxygen vacancies was 0.8 eV off."}, "notes": ["Charges from +1 to −1 were calculated, in a supercell of 50 atoms whose images lie 11.6 Å apart. There, at one mean-value k-point, away from Γ, VASP relaxed ten defect structures with PBEsol, and then, with r²SCAN+rVV10, the best at each charge that the defect held. A relaxation stops, often at its first step in the second functional, once it is predicted to gain under 4 meV more in the first or 8 meV in the second, and that gain is counted. One that runs out of steps may have up to 50 meV left. The size correction (after Kumagai and Oba) uses a static permittivity of 14 to 21 by axis.", "H₂ is taken as no richer than at 1000 K and 1 bar, and all else is at 0 K.", "Only its likeliest places were calculated, so a lower one may have been missed. Only the nearest neighbours are listed, so longer bonds may be left out."], "caution": "The crystal's structure or ground state is in some doubt; see the notes after the results.", "values": {"host_band_gap_eV": 1.4, "stable_charges": [1, -1], "transition_levels": [{"charges": "+1/-1", "above_valence_band_eV": 0.86, "below_conduction_band_eV": 0.54}], "formation_energy_with_fermi_level_at_valence_band_top_eV": {"+1": 0.45, "-1": 2.17}, "formation_energy_with_fermi_level_in_mid_gap_eV": 1.15, "growth_for_these_energies": {"favours_the_defect": "most", "chemical_potentials_from_elements_at_0_K_eV": {"H": -0.71}, "in_equilibrium_with": ["H₂ gas at 1000 K and 1 bar"]}}, "structure": {"cell": {"a": 6.443, "b": 12.456, "c": 6.173}, "sites": [["Sr", "8j", 0.1912, 0.3594, 0], ["Zn", "4a", 0, 0, 0.25], ["P", "8j", 0.2089, 0.1109, 0]], "relaxed_in": "r²SCAN+rVV10", "starting_structure": "a calculated one from the Open Quantum Materials Database"}, "ground_state": {"method": "r²SCAN+rVV10", "program": "our DFT code", "energy_above_hull_meV_per_atom": 0, "magnetic_order": "none"}, "notes_on_the_results": {"notes": ["Aligned by the mean electrostatic potential, HSE06's valence-band top lies 0.27 eV below r²SCAN+rVV10's, and its conduction-band bottom 0.14 eV above r²SCAN+rVV10's, whose gap is 0.99 eV with the supercell's settings. Unless it is said below, a deep level stays put while those edges move, so its depth changes by that edge's shift.", "The level (+1/−1) takes more than one electron at once (negative U), and there the charge 0 lies 0.51 eV higher by a hydrogen-like estimate.", "At a charge of +1, it has 1 P at 1.46 Å. At a charge of −1, it has 4 Sr at 2.24 to 2.64 Å.", "The remaining notes are on the crystal's structure and ground state.", "At its size, the gap in r²SCAN+rVV10 is typically 20 to 40% too narrow, by our tests, and can be under half the real one."]}, "run_times": {"this_property": ["Our DFT code, r²SCAN single point, 2 runs (10 atoms): 10 s (36 k-points) and 14 s (147 k-points) on 4 vCPUs (AMD EPYC).", "Our DFT code, r²SCAN single point with band energies, 2 runs (10 atoms, 36 k-points): 8 s (bands at 8 k-points) and 21 s (bands at 63 k-points) on 4 vCPUs (AMD EPYC).", "Our DFT code, HSE06 single point with band energies (10 atoms, 75 k-points, bands at 1 k-point): 2.1 min on 16 vCPUs (Intel Xeon).", "Our DFT code, r²SCAN single point with band energies (10 atoms, 75 k-points, bands at 4 k-points): 10 s on 4 vCPUs (Intel Xeon).", "Our DFT code, r²SCAN DFPT Γ-point phonons, permittivity and Born charges with their ground state (10 atoms, 96 k-points, further k-points of its own for the field's response): 40 s on 16 vCPUs (Intel Xeon).", "pydefect, finite-size charge corrections, 10 runs: 1 s each on 4 vCPUs (AMD EPYC), summing to 10 s.", "Its runs, timed or not, include those on the perfect crystal, and any on an element, but not those behind its hull of competing phases."]}}